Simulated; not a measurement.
{"formula": "Mn2FeB2", "space_group": "P4/mbm", "property": "surface energy and work function", "of": {"face": "(1 1 0)", "terminations": ["half a plane of B, with Mn at 0.44 Å beneath it as cut", "half a plane of B, with Mn2B2 at 0.91 Å beneath it as cut"]}, "method": {"name": "r²SCAN on a slab", "program": "dft", "known_error": "In our r²SCAN tests on four faces of Fe and Ni, work functions were 0.25 to 1.0 eV too low, and Fe's mean surface energy matched measurement; other magnets' are untested."}, "notes": ["The slab was started in the crystal's magnetic order, and no other was tried at the face.", "The surface stress is rough: in our test on one face of a metal, it went from 0.8 to 1.9 N/m with the mesh and the thickness.", "The moments are sizes, for each element's outermost atoms, however deep those lie. Each is within a sphere whose radius is about 0.4 of its atom's shortest bond, so a change in that bond at the face changes the value by that alone.", "The cut leaves half of one plane on each side, and a face that ends in a whole plane can have very different values.", "The slab's two sides differ, so its energy and stress are their means, and any pair of numbers is in the order of the terminations.", "The slab is bare and stoichiometric. A learned potential (PET-OMat) chose its cut and starting positions, from which r²SCAN relaxed it, with its middle held. A reconstruction may have been missed, and no other thickness was tried.", "The remaining notes are on the crystal's structure and ground state.", "r²SCAN puts the magnetic metals Cr, Fe and Co too low in energy beside many of their compounds, so one that has been made can seem unstable, most of all where that element is among its competing phases.", "r²SCAN can give a metal moments that are too large, or that the real one lacks, and can choose the wrong order."], "values": {"mean_surface_energy_J_per_m2": 3.12, "work_function_eV": [4.45, 5.14], "mean_tensile_surface_stress_averaged_over_directions_N_per_m": 2.5, "outer_atoms_move_out_from_slab_middle_A": [{"B": -0.27}, {"B": -0.17}], "moment_within_spheres_of_topmost_atoms_μB": [{"Mn": 3.3, "Fe": {"least": 2.39, "greatest": 2.95}}, {"Mn": 2.65, "Fe": 2.06}], "their_moment_within_spheres_in_the_crystal_μB": [{"Mn": 2.37, "Fe": 2.15}, {"Mn": 2.37, "Fe": 2.15}]}, "structure": {"cell": {"a": 5.484, "c": 2.971}, "sites": [["Mn", "4g", 0.1741, 0.6741, 0], ["Fe", "2b", 0, 0, 0.5], ["B", "4h", 0.383, 0.883, 0.5]], "relaxed_in": "r²SCAN", "starting_structure": "a calculated one from the Alexandria database", "slab": {"atoms": 60, "thickness_A": 11.6, "surface_cell": {"a": 5.94, "b": 7.75, "gamma": 90.0}}}, "ground_state": {"method": "r²SCAN", "program": "dft", "energy_above_hull_meV_per_atom": 37, "magnetic_order": "ferromagnetic"}, "notes_on_the_results": {"notes": ["The cut breaks 30.4 Mn–B (2.20 Å), 21.7 Mn–Mn (2.70 to 2.87 Å), 17.4 Mn–Fe (2.51 Å), 13.0 Fe–B (2.20 Å) and 2.2 B–B (1.81 Å) bonds per nm², for the two new faces together.", "Another cut of this face gives 3.22 J/m², as the mean of its two sides."]}, "run_times": {"this_property": ["The learned potential PET-OMat, first guess at the structure, which DFT may not use (10 atoms): 9 s on 4 vCPUs (AMD EPYC).", "The learned potential PET-OMat, screening and relaxations of candidate slabs, 3 runs (at most 96 atoms): from 53 s (1 face) to 85 s (11 faces) on 16 vCPUs, summing to 3.3 min.", "r²SCAN relaxation in a fixed cell (60 atoms, 35 k-points, spin-polarised, cell with vacuum, 6 steps): 7 s on one H100 GPU.", "r²SCAN single point (60 atoms, 70 k-points, spin-polarised, cell with vacuum): 4.5 min on 16 vCPUs (Intel Xeon).", "r²SCAN single point (10 atoms, 2,310 k-points, spin-polarised): 92 s on 4 vCPUs (Intel Xeon 6975P-C).", "r²SCAN relaxation in a fixed cell, 4 runs (spin-polarised, cell with vacuum): from 49 s (30 atoms, 65 k-points, 6 steps) to 2.6 min (40 atoms, 52 k-points, 4 steps) on 16 vCPUs, summing to 5.8 min.", "r²SCAN single point, 8 runs (spin-polarised): from 24 s (10 atoms, 2,261 k-points) to 4.0 min (60 atoms, 70 k-points, cell with vacuum) on 16 vCPUs, summing to 12 min.", "Together these used 7.0 vCPU-hours and 7 s of an H100.", "These runs were for 5 cuts of its faces together."]}}